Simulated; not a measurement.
{"formula": "RuO2F", "space_group": "Pnna", "property": "electric field gradients and quadrupole couplings", "method": {"name": "r²SCAN", "program": "dft", "known_error": "In our tests on 74 crystals, none a known magnet or with a U, 83 quadrupole couplings lay typically 10% from the measured ones, but small ones can be far off, and in four salts with nearly degenerate d orbitals Fe's Mössbauer splittings were mostly 1.6 to 3 times too large."}, "notes": ["The gradients are for atoms at rest. Vzz is the tensor's principal value of largest size. A coupling is the size of eQVzz/h, for the isotope's tabulated quadrupole moment Q (Stone, IAEA, INDC(NDS)-0833, 2021).", "The gradients are those of the magnetic state, whose order, uneven filling of the orbitals or slight distortion can give a site a gradient or an asymmetry that the structure's symmetry forbids. Where it makes a site's atoms differ, the largest is given. An NQR line leaves out the hyperfine field of that order, which would split it.", "The remaining notes are on the crystal's structure and ground state.", "r²SCAN can choose the wrong magnetic order, or give one to a crystal that really has none."], "caution": "The crystal's structure or ground state is in some doubt; see the notes after the results.", "values": {"sites": {"Ru": {"Vzz_1e21_V_per_m2": -10.5, "asymmetry": 0.48, "isotope": "101Ru", "quadrupole_coupling_size_MHz": 117, "highest_NQR_line_MHz": 33.7}, "O": {"Vzz_1e21_V_per_m2": 5.27, "asymmetry": 0.33, "Vzz_axis": "towards a neighbouring Ru", "isotope": "17O", "quadrupole_coupling_size_MHz": 3.26, "highest_NQR_line_MHz": 0.958}, "F": {"Vzz_1e21_V_per_m2": 14.0, "asymmetry": 0.31}}}, "structure": {"cell": {"a": 5.279, "b": 4.712, "c": 8.574}, "sites": [["Ru", "4c", 0.25, 0, 0.0744], ["O", "8e", 0.0616, 0.2088, 0.9339], ["F", "4d", 0.1146, 0.25, 0.25]], "relaxed_in": "r²SCAN", "starting_structure": "a calculated one from the Alexandria database"}, "ground_state": {"method": "r²SCAN", "program": "dft", "energy_above_hull_meV_per_atom": 67, "magnetic_order": "antiferromagnetic"}, "notes_on_the_results": {"notes": ["By Löwdin's projections, O's p orbital along the axis of Vzz holds 1.48 electrons, and the two across it 1.60 each on average. These counts move charge from anions to cations, so they compare only between sites with like neighbours, and to about 0.03 electron. In our tests an imbalance of under 0.2 electron followed the gradient poorly.", "The remaining notes are on the crystal's structure and ground state.", "Without a U, the gap in r²SCAN of a compound with moments on an open d shell can be several times too narrow.", "The ground state leaves out spin–orbit coupling, which is strong on Ru, and can change or remove the moments, and with them the order and any gap."]}, "run_times": {"this_property": ["r²SCAN single point with electric field gradients (16 atoms, 180 k-points, spin-polarised): 24 s on 16 vCPUs (AMD EPYC).", "r²SCAN single point (16 atoms, 180 k-points, spin-polarised): 29 s on 16 vCPUs (AMD EPYC).", "Together these used 14 vCPU-minutes."]}}